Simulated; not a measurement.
{"material": "amorphous Si₁O₀.₄₄N₁.₀₄ on monolayer MoS₂", "family": "amorphous insulators on monolayer channels", "design": {"channel": "MoS2", "host": "Si", "guest": null, "share": 0.5, "nitrogen": 0.7}, "what": "one periodic stack of amorphous Si₁O₀.₄₄N₁.₀₄ and monolayer MoS₂, with two interfaces", "formula": "Mo12H8N60O26S24Si56", "method": "A stack is periodic, with one perfect trigonal prismatic sheet of 12 formula units between the two faces of a film of the insulator. The film was melted and quenched alone by the learned potential PET-MAD, with every mass set to 25 u, and four hydrogens on each face, which extra anions balance (two H₂O in an oxide). Restraints kept it within 21 Å, the anions apart, and each hydrogen on an anion near its face. That potential, with D3's dispersion, laid the sheet on the film and set the stack's height. Then r²SCAN+rVV10 relaxed its atoms for up to about eight steps at Γ, and r²SCAN at one other k-point lined up the sheet and the film's middle by the potentials at their atoms. The insulator's edges are medians over 5 cells of the glass alone, which PET-MAD quenched and r²SCAN relaxed. They are from PBE0 with 1/ε∞ of exact exchange, in one snapshot of PET-MAD's zero-point and 300 K vibrations. The sheet is cut from the 2H crystal, as r²SCAN+rVV10 relaxes that. Its edges are the free sheet's in HSE06, each moved as spin–orbit coupling moves r²SCAN's. The code is our DFT code, but for the crystal, the spin–orbit shifts and the glass's ε∞, which are VASP's.", "check_against_measurements": {"summary": "This method failed its check, against 20 barriers for holes by photoemission on MoS₂ and WS₂ of one or more layers. A change of insulator was 1.31 eV off (root mean square), where 0.5 was allowed and predicting no change gives 1.28. The values were 1.0 eV off, and the worst, one each of TiO₂ and ZnO, 2.5 eV. Three changes of channel on silica were 0.95 eV off, against 0.57. Six conduction edges by internal photoemission were from 0.4 eV too low to 1.4 eV too high. These figures are from before hydrogen was tethered to the anions in the melt. The channel's gap, which the barrier for electrons subtracts, is unchecked, as are the density, the permittivity and the bonds.", "properties": {}}, "caveats": ["The barriers rest on the dipoles of the film's faces, which the potential and the assumed amount of hydrogen set, and the standard errors leave that out. The potential feels no long-range field, and nothing keeps a film unpolarised. So a stack's barriers are for the film's middle, between faces whose own can differ by 2 eV. An insulator that is grown on a sheet may meet it quite differently, and its screening of the sheet's gap isn't included.", "A stack has a gap if r²SCAN gives it over 0.3 eV at its one k-point. The others are averaged in, and the mean is unsound if they are the majority.", "By our own rule, a cell is partly crystallised if its cations' strongest Bragg peak is over half a perfect crystal's. Glassy ones have 0.15 to 0.4 of it, and some lie between.", "The hybrid's gaps of these glasses can miss those of real films by about 2 eV either way. Silica's is 9.9 eV against a measured 8.9 (Afanas'ev and Stesmans, 2000).", "The quick quench leaves defects in some films, such as molecules of water, or silicon with under four anions."], "this_stack": {"electron_barrier_ev": 2.582, "hole_barrier_ev": 1.118, "r2scan_gap_at_one_k_point_ev": 1.618}, "mean_of_all_stacks": {"electron_barrier_ev": null, "hole_barrier_ev": null, "percent_with_a_gap": 43.75}, "partly_crystallised": false, "strongest_bragg_peak_of_the_cations": 0.382, "closest_pair_across_without_hydrogen": {"atoms": "S–O", "angstrom": 2.8}, "hydrogens_on_no_anion": 0, "oxygens_with_two_or_more_hydrogens": 0, "silicons_with_under_four_anions": 8, "quench_ps": 13.8, "structure_from_learned_potential": {"lattice_angstrom": [[11.0, 0.0, 0.0], [-5.5, 9.526, 0.0], [0.0, 0.0, 26.62]], "sites_fractional": [["Mo", 0.1753, 0.6668, 0.0534], ["S", 0.8426, 0.3338, 0.9948], ["S", 0.8435, 0.3337, 0.1115], ["Mo", 0.3426, 0.9993, 0.0532], ["S", 0.0093, 0.6667, 0.995], ["S", 0.009, 0.6666, 0.1119], ["Mo", 0.1752, 0.1661, 0.052], ["S", 0.8432, 0.8329, 0.9952], ["S", 0.8423, 0.8337, 0.1117], ["Mo", 0.3423, 0.5, 0.0523], ["S", 0.008, 0.1666, 0.9941], ["S", 0.0104, 0.1676, 0.111], ["Mo", 0.5093, 0.8338, 0.0537], ["S", 0.1749, 0.5005, 0.9946], ["S", 0.1759, 0.4995, 0.1112], ["Mo", 0.5095, 0.3334, 0.052], ["S", 0.1752, 0.9972, 0.9952], ["S", 0.1764, 0.001, 0.111], ["Mo", 0.6765, 0.6671, 0.0532], ["S", 0.3425, 0.3336, 0.9933], ["S", 0.3424, 0.3329, 0.1092], ["Mo", 0.843, 0.0002, 0.0531], ["S", 0.5105, 0.6682, 0.9948], ["S", 0.5086, 0.6658, 0.1116], ["Mo", 0.6762, 0.1673, 0.0533], ["S", 0.3423, 0.8328, 0.9951], ["S", 0.3421, 0.8337, 0.1119], ["Mo", 0.843, 0.5005, 0.0532], ["S", 0.5091, 0.1655, 0.9944], ["S", 0.5087, 0.1675, 0.1113], ["Mo", 0.0085, 0.8322, 0.0535], ["S", 0.6775, 0.5016, 0.9946], ["S", 0.675, 0.4997, 0.1112], ["Mo", 0.009, 0.3331, 0.0528], ["S", 0.6752, 0.0011, 0.9955], ["S", 0.6777, 0.0014, 0.1114], ["N", 0.6089, 0.156, 0.4807], ["Si", 0.9128, 0.1316, 0.4959], ["O", 0.3815, 0.1241, 0.4412], ["N", 0.3833, 0.533, 0.2757], ["Si", 0.7675, 0.5154, 0.3979], ["N", 0.8859, 0.2818, 0.3228], ["N", 0.0235, 0.5029, 0.4116], ["N", 0.0306, 0.8138, 0.6402], ["Si", 0.9312, 0.6353, 0.6633], ["O", 0.1931, 0.915, 0.8323], ["N", 0.2088, 0.7843, 0.5693], ["N", 0.7858, 0.5936, 0.6961], ["N", 0.8267, 0.4357, 0.2401], ["Si", 0.7215, 0.8884, 0.4848], ["N", 0.7398, 0.2504, 0.7371], ["N", 0.6141, 0.7935, 0.4378], ["Si", 0.2078, 0.6893, 0.5174], ["Si", 0.3906, 0.4002, 0.4455], ["O", 0.0571, 0.6192, 0.6924], ["Si", 0.3273, 0.2182, 0.7356], ["N", 0.9422, 0.9383, 0.711], ["Si", 0.0824, 0.1064, 0.5774], ["O", 0.5782, 0.9377, 0.2178], ["Si", 0.7041, 0.9561, 0.2571], ["Si", 0.5855, 0.7454, 0.7647], ["Si", 0.7199, 0.4304, 0.288], ["N", 0.5153, 0.6799, 0.3594], ["N", 0.7221, 0.9154, 0.8912], ["O", 0.5314, 0.8254, 0.7191], ["N", 0.4839, 0.3606, 0.4876], ["N", 0.6274, 0.5035, 0.2687], ["N", 0.384, 0.5456, 0.4557], ["Si", 0.7004, 0.1511, 0.6847], ["N", 0.664, 0.2512, 0.8223], ["N", 0.1571, 0.5142, 0.5092], ["Si", 0.4585, 0.4238, 0.2595], ["N", 0.6012, 0.6758, 0.6473], ["N", 0.787, 0.0791, 0.6644], ["Si", 0.4903, 0.6977, 0.2985], ["Si", 0.9449, 0.9862, 0.3974], ["Si", 0.9561, 0.1741, 0.3038], ["N", 0.6879, 0.3526, 0.4247], ["N", 0.8862, 0.9929, 0.4566], ["Si", 0.1753, 0.0557, 0.8321], ["Si", 0.9311, 0.0811, 0.6845], ["O", 0.1522, 0.0079, 0.5664], ["Si", 0.4804, 0.72, 0.6612], ["O", 0.2407, 0.4935, 0.7802], ["Si", 0.2826, 0.1406, 0.399], ["O", 0.4606, 0.269, 0.5873], ["Si", 0.1458, 0.68, 0.4138], ["N", 0.9814, 0.3157, 0.8119], ["Si", 0.5379, 0.1773, 0.5996], ["Si", 0.1253, 0.7641, 0.8004], ["N", 0.0444, 0.1866, 0.5361], ["N", 0.4666, 0.033, 0.7535], ["N", 0.0144, 0.0283, 0.81], ["N", 0.9403, 0.7508, 0.5393], ["O", 0.6511, 0.5663, 0.3934], ["N", 0.7077, 0.2631, 0.5746], ["Si", 0.7665, 0.6835, 0.5524], ["N", 0.3833, 0.74, 0.5228], ["O", 0.693, 0.1237, 0.3891], ["N", 0.7487, 0.8147, 0.789], ["N", 0.1364, 0.7586, 0.3555], ["Si", 0.2248, 0.7022, 0.7012], ["O", 0.2836, 0.177, 0.7936], ["Si", 0.3389, 0.5587, 0.5178], ["N", 0.1239, 0.0482, 0.2378], ["N", 0.262, 0.7699, 0.7614], ["Si", 0.1023, 0.4873, 0.8063], ["N", 0.6116, 0.2545, 0.3121], ["N", 0.7394, 0.0268, 0.521], ["N", 0.8702, 0.0629, 0.2577], ["N", 0.8409, 0.5044, 0.3414], ["O", 0.9959, 0.7805, 0.7739], ["O", 0.214, 0.1293, 0.8864], ["Si", 0.7036, 0.1772, 0.3311], ["N", 0.5269, 0.8223, 0.8101], ["N", 0.1389, 0.5364, 0.3169], ["Si", 0.5811, 0.2123, 0.7652], ["N", 0.3115, 0.6061, 0.6873], ["N", 0.2575, 0.0662, 0.6973], ["O", 0.6294, 0.0225, 0.301], ["Si", 0.0806, 0.9689, 0.6727], ["N", 0.1055, 0.9903, 0.3979], ["Si", 0.2288, 0.2191, 0.2509], ["Si", 0.8019, 0.4426, 0.5655], ["N", 0.3676, 0.2637, 0.2903], ["N", 0.0535, 0.0924, 0.6392], ["Si", 0.7038, 0.9178, 0.8291], ["N", 0.6817, 0.5116, 0.5603], ["O", 0.3368, 0.3452, 0.2116], ["N", 0.3116, 0.7179, 0.397], ["Si", 0.5334, 0.2497, 0.4603], ["Si", 0.9214, 0.8778, 0.771], ["N", 0.2967, 0.2964, 0.4008], ["N", 0.1294, 0.7381, 0.471], ["Si", 0.4317, 0.1541, 0.2979], ["N", 0.5403, 0.1294, 0.6614], ["Si", 0.9666, 0.4518, 0.3471], ["Si", 0.3936, 0.848, 0.5726], ["N", 0.0665, 0.6043, 0.8256], ["N", 0.3934, 0.481, 0.5576], ["Si", 0.334, 0.4982, 0.7305], ["Si", 0.8007, 0.2371, 0.7978], ["O", 0.9648, 0.1071, 0.3583], ["N", 0.9042, 0.4933, 0.5109], ["N", 0.3269, 0.0615, 0.3497], ["O", 0.8721, 0.6463, 0.4371], ["N", 0.4887, 0.0247, 0.566], ["O", 0.2966, 0.3395, 0.715], ["N", 0.1246, 0.2819, 0.28], ["O", 0.8974, 0.5304, 0.6141], ["N", 0.8986, 0.2618, 0.4639], ["Si", 0.2136, 0.452, 0.2898], ["Si", 0.4714, 0.9431, 0.2601], ["Si", 0.6452, 0.6042, 0.6928], ["Si", 0.6698, 0.7244, 0.3885], ["N", 0.5177, 0.5786, 0.743], ["O", 0.6428, 0.7921, 0.2731], ["Si", 0.6473, 0.1088, 0.535], ["O", 0.4987, 0.2853, 0.7399], ["N", 0.7925, 0.0778, 0.8024], ["N", 0.3922, 0.0312, 0.2539], ["O", 0.3069, 0.8572, 0.6716], ["N", 0.3901, 0.7823, 0.2916], ["Si", 0.4406, 0.8711, 0.7682], ["O", 0.467, 0.8105, 0.6177], ["Si", 0.0898, 0.8391, 0.5791], ["Si", 0.9708, 0.1545, 0.7906], ["Si", 0.7382, 0.2272, 0.4372], ["O", 0.0088, 0.1949, 0.7312], ["Si", 0.9545, 0.6587, 0.4885], ["Si", 0.4925, 0.4086, 0.5509], ["O", 0.8286, 0.8355, 0.3722], ["Si", 0.171, 0.9222, 0.357], ["Si", 0.0034, 0.4358, 0.4748], ["O", 0.7032, 0.769, 0.528], ["Si", 0.2588, 0.7121, 0.3337], ["Si", 0.4423, 0.6878, 0.4158], ["Si", 0.3855, 0.0171, 0.6943], ["H", 0.1668, 0.9929, 0.2238], ["H", 0.8142, 0.471, 0.2067], ["H", 0.8667, 0.3717, 0.2363], ["H", 0.0203, 0.0108, 0.2311], ["H", 0.1976, 0.0732, 0.9164], ["H", 0.8155, 0.9766, 0.9079], ["H", 0.6608, 0.8293, 0.9119], ["H", 0.6311, 0.2464, 0.8579]]}, "structure_after_r2scan": {"lattice_angstrom": [[11.0, 0.0, 0.0], [-5.5, 9.526, 0.0], [0.0, 0.0, 26.62]], "sites_fractional": [["Mo", 0.2533, 0.7195, 0.0603], ["S", 0.9205, 0.3862, 0.002], ["S", 0.9209, 0.3864, 0.1192], ["Mo", 0.4206, 0.0531, 0.0606], ["S", 0.0868, 0.7199, 0.0018], ["S", 0.0871, 0.7195, 0.1195], ["Mo", 0.2544, 0.2206, 0.0606], ["S", 0.9205, 0.8867, 0.0021], ["S", 0.9202, 0.8861, 0.1196], ["Mo", 0.4206, 0.5532, 0.0602], ["S", 0.087, 0.2196, 0.002], ["S", 0.0877, 0.2198, 0.1196], ["Mo", 0.5869, 0.8867, 0.0608], ["S", 0.2532, 0.5525, 0.0018], ["S", 0.2541, 0.553, 0.1192], ["Mo", 0.5877, 0.3866, 0.0599], ["S", 0.2536, 0.0529, 0.0023], ["S", 0.254, 0.0536, 0.1194], ["Mo", 0.7538, 0.7198, 0.0607], ["S", 0.4203, 0.3864, 0.0013], ["S", 0.4231, 0.3882, 0.1182], ["Mo", 0.921, 0.0534, 0.0609], ["S", 0.5872, 0.7201, 0.0022], ["S", 0.5867, 0.7196, 0.1195], ["Mo", 0.7538, 0.2199, 0.0608], ["S", 0.4206, 0.8864, 0.0018], ["S", 0.4189, 0.8858, 0.1189], ["Mo", 0.9207, 0.5533, 0.0605], ["S", 0.5874, 0.2191, 0.0017], ["S", 0.5869, 0.2201, 0.1194], ["Mo", 0.0869, 0.8861, 0.0608], ["S", 0.7546, 0.5539, 0.0016], ["S", 0.7533, 0.5527, 0.1191], ["Mo", 0.0872, 0.386, 0.0607], ["S", 0.7544, 0.0538, 0.0025], ["S", 0.7543, 0.0534, 0.1194], ["N", 0.5946, 0.1494, 0.4794], ["Si", 0.8951, 0.1198, 0.4925], ["O", 0.3597, 0.106, 0.4439], ["N", 0.3665, 0.5138, 0.2693], ["Si", 0.7484, 0.5018, 0.3937], ["N", 0.8707, 0.2691, 0.3214], ["N", 0.0079, 0.4955, 0.4079], ["N", 0.0093, 0.8025, 0.6368], ["Si", 0.9098, 0.6242, 0.6602], ["O", 0.173, 0.9046, 0.8304], ["N", 0.192, 0.7774, 0.5651], ["N", 0.7632, 0.5807, 0.6928], ["N", 0.8157, 0.4168, 0.2374], ["Si", 0.7022, 0.8752, 0.4814], ["N", 0.7169, 0.2368, 0.7351], ["N", 0.5949, 0.7784, 0.4342], ["Si", 0.1918, 0.6826, 0.5129], ["Si", 0.3668, 0.3835, 0.4441], ["O", 0.0348, 0.6094, 0.6909], ["Si", 0.3043, 0.207, 0.7336], ["N", 0.92, 0.9254, 0.7087], ["Si", 0.0629, 0.0971, 0.5752], ["O", 0.5726, 0.935, 0.2165], ["Si", 0.6923, 0.9427, 0.2565], ["Si", 0.5644, 0.7358, 0.7628], ["Si", 0.7046, 0.4131, 0.2839], ["N", 0.4968, 0.6668, 0.3547], ["N", 0.6975, 0.9026, 0.8903], ["O", 0.5093, 0.8151, 0.717], ["N", 0.4684, 0.3512, 0.4851], ["N", 0.6093, 0.4792, 0.2598], ["N", 0.3632, 0.5322, 0.4516], ["Si", 0.6793, 0.14, 0.6818], ["N", 0.6417, 0.2428, 0.8197], ["N", 0.1416, 0.5073, 0.5057], ["Si", 0.4386, 0.3994, 0.2569], ["N", 0.5775, 0.665, 0.6464], ["N", 0.7645, 0.066, 0.662], ["Si", 0.4724, 0.6797, 0.2931], ["Si", 0.9277, 0.9696, 0.3956], ["Si", 0.9396, 0.16, 0.3049], ["N", 0.6678, 0.3395, 0.421], ["N", 0.8689, 0.978, 0.4547], ["Si", 0.1528, 0.0436, 0.83], ["Si", 0.9085, 0.0681, 0.6824], ["O", 0.1337, 0.9991, 0.5649], ["Si", 0.4568, 0.7089, 0.6592], ["O", 0.2216, 0.485, 0.7792], ["Si", 0.2623, 0.1174, 0.3998], ["O", 0.4445, 0.261, 0.585], ["Si", 0.1293, 0.6754, 0.4083], ["N", 0.9601, 0.3074, 0.8085], ["Si", 0.5206, 0.1687, 0.5973], ["Si", 0.1044, 0.7535, 0.7986], ["N", 0.0255, 0.1768, 0.5334], ["N", 0.4436, 0.022, 0.7514], ["N", 0.993, 0.0177, 0.8082], ["N", 0.9244, 0.7412, 0.5353], ["O", 0.6327, 0.5525, 0.3873], ["N", 0.6914, 0.253, 0.5732], ["Si", 0.7512, 0.6734, 0.548], ["N", 0.3672, 0.7324, 0.5194], ["O", 0.6763, 0.1093, 0.3882], ["N", 0.7276, 0.806, 0.7873], ["N", 0.1221, 0.7516, 0.3482], ["Si", 0.2025, 0.6918, 0.699], ["O", 0.2617, 0.1658, 0.7919], ["Si", 0.3217, 0.5502, 0.514], ["N", 0.1077, 0.0058, 0.2632], ["N", 0.2397, 0.7583, 0.7594], ["Si", 0.0824, 0.4786, 0.8044], ["N", 0.6009, 0.2415, 0.3108], ["N", 0.7212, 0.0156, 0.5172], ["N", 0.8594, 0.046, 0.2587], ["N", 0.8246, 0.4923, 0.3375], ["O", 0.9748, 0.7697, 0.7724], ["O", 0.1846, 0.1123, 0.8854], ["Si", 0.6904, 0.1633, 0.3305], ["N", 0.5059, 0.8128, 0.8079], ["N", 0.1236, 0.5226, 0.313], ["Si", 0.5586, 0.2012, 0.7625], ["N", 0.2891, 0.5954, 0.6859], ["N", 0.2354, 0.0561, 0.695], ["O", 0.6157, 0.006, 0.3009], ["Si", 0.0582, 0.9569, 0.6699], ["N", 0.0861, 0.9726, 0.3923], ["Si", 0.21, 0.191, 0.2606], ["Si", 0.7861, 0.4328, 0.5624], ["N", 0.3582, 0.2544, 0.2959], ["N", 0.0307, 0.0805, 0.6368], ["Si", 0.6815, 0.907, 0.828], ["N", 0.6659, 0.5018, 0.5573], ["O", 0.3037, 0.2955, 0.2134], ["N", 0.2944, 0.7082, 0.3919], ["Si", 0.5146, 0.2374, 0.4581], ["Si", 0.8999, 0.8668, 0.769], ["N", 0.2726, 0.2732, 0.4012], ["N", 0.1122, 0.7296, 0.4664], ["Si", 0.4212, 0.1419, 0.3007], ["N", 0.5192, 0.1187, 0.6594], ["Si", 0.9515, 0.441, 0.344], ["Si", 0.3751, 0.8387, 0.5693], ["N", 0.0466, 0.5951, 0.8251], ["N", 0.3771, 0.4723, 0.5537], ["Si", 0.3129, 0.4884, 0.729], ["Si", 0.7785, 0.2269, 0.7958], ["O", 0.9441, 0.0948, 0.3596], ["N", 0.8882, 0.4835, 0.5078], ["N", 0.3177, 0.047, 0.3513], ["O", 0.8499, 0.6322, 0.4339], ["N", 0.4722, 0.0156, 0.5643], ["O", 0.2738, 0.3291, 0.7139], ["N", 0.1099, 0.2632, 0.2831], ["O", 0.8805, 0.5204, 0.6113], ["N", 0.8835, 0.2521, 0.4607], ["Si", 0.1978, 0.4359, 0.2871], ["Si", 0.4611, 0.9334, 0.2588], ["Si", 0.6233, 0.5934, 0.6909], ["Si", 0.6503, 0.7099, 0.3845], ["N", 0.4961, 0.5685, 0.7416], ["O", 0.6265, 0.7755, 0.2687], ["Si", 0.6306, 0.0984, 0.533], ["O", 0.4759, 0.2742, 0.7375], ["N", 0.7719, 0.0688, 0.8028], ["N", 0.3817, 0.0224, 0.2546], ["O", 0.2841, 0.8471, 0.6698], ["N", 0.3738, 0.7661, 0.2856], ["Si", 0.4183, 0.8607, 0.7662], ["O", 0.4424, 0.7981, 0.6156], ["Si", 0.0711, 0.8295, 0.5757], ["Si", 0.9487, 0.1438, 0.7889], ["Si", 0.7217, 0.2174, 0.4352], ["O", 0.9842, 0.1817, 0.7293], ["Si", 0.9376, 0.648, 0.4843], ["Si", 0.4769, 0.4001, 0.5478], ["O", 0.8091, 0.8221, 0.3689], ["Si", 0.1518, 0.9169, 0.3455], ["Si", 0.9883, 0.4268, 0.471], ["O", 0.685, 0.7584, 0.5254], ["Si", 0.2423, 0.7013, 0.3284], ["Si", 0.4226, 0.6744, 0.4112], ["Si", 0.3637, 0.0072, 0.6921], ["H", 0.1501, 0.9603, 0.241], ["H", 0.7945, 0.4425, 0.2033], ["H", 0.8448, 0.3436, 0.2341], ["H", 0.004, 0.9705, 0.2548], ["H", 0.2068, 0.071, 0.9133], ["H", 0.7877, 0.968, 0.9083], ["H", 0.6348, 0.8176, 0.9113], ["H", 0.6086, 0.238, 0.8553]]}, "definitions": "The barrier for holes is the channel's valence edge less the insulator's, and that for electrons is the insulator's conduction edge less the channel's. By our own rule, the glass's valence edge passes over one filled level for every 20 anions, which in oxides usually puts it 0.2 to 0.7 eV under the highest, and with nitrogen can put it further. Its conduction edge passes over up to as many empty levels that are spread over fewer than ten atoms.", "notes_on_the_results": {"why_null": "Most of this design's stacks have no gap, so charge can cross their interfaces and pin the line-up. The mean barriers are left null, as are those of each stack with no gap."}, "run_times": ["r²SCAN and HSE06 on the channel in our DFT code, 2 runs (3 to 12 atoms): 8 to 30 s each on 16 vCPUs (AMD EPYC, Intel Xeon).", "melt, quench and vibrations of the glass with PET-MAD, 6 runs (129 atoms): 2,822 to 3,154 s each on 4 vCPUs (AMD EPYC).", "r²SCAN relaxation of the glass in our DFT code, 5 runs (129 atoms): 83 to 142 s each on 16 vCPUs (AMD EPYC, Intel Xeon).", "levels of the glass in our DFT code, once with HSE06 and twice with dielectric-dependent PBE0, 5 runs (129 atoms): 141 to 441 s each on 16 vCPUs (AMD EPYC, Intel Xeon).", "r²SCAN relaxation of the glass in our DFT code, with no result: 363 s on 16 vCPUs (Intel Xeon).", "melt and quench of the film with PET-MAD, 16 runs (150 atoms): 1,749 to 3,215 s each on 4 vCPUs (AMD EPYC).", "relaxation of the sheet on the film with PET-MAD and D3, 16 runs (186 atoms): 266 to 916 s each on 4 vCPUs (AMD EPYC, Intel Xeon).", "r²SCAN+rVV10 relaxation of the stack in our DFT code, 16 runs (186 atoms): 59 to 168 s each on 16 vCPUs (AMD EPYC)."]}